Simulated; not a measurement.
{"title": "On Rh(111) with an adatom, one Rh atom takes 2 Cl and then 1 CO", "sort": "ligands on a metal's adatom", "process": "A model of a step in thermal atomic layer etching. Materials and reagents are varied systematically, so this pair needn't be a known or workable etch.", "surface": "Rh(111) with an adatom. The reacting atom is the added Rh. It starts with 3 Rh as neighbours.", "notation": "Each energy is that of its equation's right side less the left, so it's negative where energy is released. What isn't in square brackets is a gas.", "series": [{"series": "On metals with an adatom, a metal atom takes 2 Cl and then 1 CO", "what_changes": "the surface", "here": "Rh(111) with an adatom"}, {"series": "On a face-centred cubic metal's (111) face with an adatom, a metal atom takes 2 Cl and then 1 CO", "what_changes": "the metal", "here": "Rh"}, {"series": "On Rh(111) with an adatom, one Rh atom takes 2 Cl and then one CO after another", "what_changes": "their number", "here": 1}], "method": {"slab": "The slab was cut from the crystal at r²SCAN+rVV10's lattice, with 3 atomic layers, of which the lowest is held at the bulk's places. One further atom sits where the crystal would go on. For this record DFT relaxed all but the 25 held atoms of the slab's 76 (Rh₇₆), in a periodic cell of 13.39 by 13.39 Å at 60° (1.55 nm²) that is 25 Å high.", "dft": "Plane-wave PAW DFT in our DFT code, with a cutoff of 570 eV (around which the plane waves fade out), a 3×3 mesh of k-points centred on Γ, Gaussian smearing of 0.1 eV and a dipole correction. Each gas is one molecule in a box, at the same cutoff. Structures were converged on r²SCAN+rVV10's own forces, to 0.03 eV/Å unless a doubt says otherwise, by our optimiser, in which a learned potential only chooses the next point. Each energy is then a single point with a search for lower electronic states, magnetic ones included. The values in rev-vdW-DF2 and RPBE are such single points on r²SCAN+rVV10's structures, and not those methods' own minima or saddles. RPBE has no dispersion term, so can put a state that dispersion binds, as it does a large adsorbed molecule, far too high.", "search": "Each changed surface was searched with the potential PET-MAD-S 1.6, learned from r²SCAN without spin, with D3(BJ) added, in 144 relaxations from random starts, short hot dynamics and ligands placed anew. The lowest forms were then annealed and ranked again by a second learned potential, for further starts. Only forms in which every ligand is whole and bonded to the reacting atom, and no other metal atom has moved by over 1.6 Å, were counted. Each ligand also had to be no more than 0.3 Å further from the adatom than from the terrace. Molecules' shapes and spins were searched with the learned potential OrbMol-v2. DFT relaxed the lowest one or few of each, and its own lowest is given. A lower form may exist.", "crystal": "The bulk crystal is Rh in the space group Fm-3m, relaxed in r²SCAN+rVV10, with a 21×21×21 mesh of k-points."}, "known_errors": ["This sort of step hasn't been checked against measurements on surfaces.", "A search with twice the effort and another seed led DFT to a form of one of the changed surfaces over 0.1 eV lower in 11 of 46 repeated cases (by up to 1.33 eV). Those repeats were made without any deeper search. On halides, slabs with 1.5 to 2.1 times the atoms changed 12 cases' energies by 0.076 eV on average (2.1% of their mean size), and by at most 0.22. VASP, on the same structures and where it found the same total moments, changed 26 cases' energies by 0.035 eV on average (1.3% of their mean size), and by at most 0.18. A finer k-mesh changed 24 cases' energies by 0.007 eV on average (0.2% of their mean size), and by at most 0.08.", "Molecules and crystals passed our check of the changes between like cases, against measured or tabulated enthalpies, which include the vibrations that these energies lack. r²SCAN+rVV10's mean errors, with their shares of the enthalpies' mean size, were 0.17 eV (5%) for 19 sublimations of halides, 0.10 eV (9%) for 13 gaseous dimers and adducts, 0.31 eV (33%) for 9 gas reactions that each exchange two to four F for Cl (half of it from InF₃ alone) and 0.33 eV (35%) for 4 reactions that form gaseous acetylacetonates. In the first two groups its values mostly lie above the enthalpies. On r²SCAN+rVV10's structures the four shares were 4, 8, 50 and 52% in HSE06-D3(BJ); 11, 10, 39 and 46% in rev-vdW-DF2; 43, 42, 41 and 53% in RPBE; 4, 5, 35 and 24% in ωB97M-V.", "No carbonyl was checked against measurements, and these methods may all bind CO far too strongly. The hybrids bind two CO to gaseous CoCl₂, NiCl₂ and CuCl 24 to 59% more weakly than r²SCAN+rVV10 does.", "Energies are electronic ones, extrapolated to no smearing, with no zero-point, thermal or entropy terms and no spin–orbit coupling. They hold for this slab and coverage, and the slab's size wasn't varied for this case.", "These are differences between minima. No barrier was calculated, nor any decomposition of the ligands, and each gas is the one written molecule, though some would condense or form larger ones."], "doubts": ["Some of these results are doubtful; see the notes after them."], "values": [{"quantity": "energy to take up the last ligand", "definition": "[the surface with 2 Cl on its Rh atom] + CO → [the surface with 2 Cl and 1 CO on its Rh atom]", "eV": {"r²SCAN+rVV10": -2.03, "rev-vdW-DF2": -1.79, "RPBE": -1.28}, "agreement": "The 2 methods with dispersion agree on the sign, and span 0.24 eV, or 12% of r²SCAN+rVV10's value. RPBE, without dispersion, has the same sign as r²SCAN+rVV10."}, {"quantity": "energy for the atom to leave with its ligands", "definition": "[the surface with 2 Cl and 1 CO on its Rh atom] → [the surface without its Rh atom] + RhCl₂(CO)", "eV": {"r²SCAN+rVV10": 4.53, "rev-vdW-DF2": 4.0, "RPBE": 2.33}, "agreement": "The 2 methods with dispersion agree on the sign, and span 0.53 eV, or 12% of r²SCAN+rVV10's value. RPBE, without dispersion, has the same sign as r²SCAN+rVV10."}, {"quantity": "energy of the whole removal from this site", "definition": "[the starting surface] + 2 HCl + CO → [the surface without its Rh atom] + RhCl₂(CO) + H₂", "eV": {"r²SCAN+rVV10": -0.78, "rev-vdW-DF2": -0.75, "RPBE": -0.83}, "agreement": "The 2 methods with dispersion agree on the sign, and span 0.03 eV, or 4% of r²SCAN+rVV10's value. RPBE, without dispersion, has the same sign as r²SCAN+rVV10."}, {"quantity": "energy of the whole removal from the bulk crystal", "definition": "[one Rh atom's share of the bulk crystal] + 2 HCl + CO → RhCl₂(CO) + H₂", "eV": {"r²SCAN+rVV10": 0.81, "rev-vdW-DF2": 0.86, "RPBE": 0.46}, "agreement": "The 2 methods with dispersion agree on the sign, and span 0.05 eV, or 6% of r²SCAN+rVV10's value. RPBE, without dispersion, has the same sign as r²SCAN+rVV10."}], "notes": ["In the search for the surface with 2 Cl and 1 CO on its Rh atom, DFT met a form 0.42 eV lower in which a ligand was no longer bonded to the reacting atom. That form was passed over, so the state may be metastable.", "In rev-vdW-DF2 the atoms' moments differ much from r²SCAN+rVV10's in the starting surface, the surface with 2 Cl on its Rh atom and the surface with 2 Cl and 1 CO on its Rh atom.", "In RPBE the atoms' moments differ much from r²SCAN+rVV10's in the starting surface, the surface with 2 Cl on its Rh atom and the surface with 2 Cl and 1 CO on its Rh atom."], "states": {"about": "All of these are r²SCAN+rVV10's, unless a key names another method. An atom's number is its place in the cell, and a bonded neighbour is any atom within about 1.3 times the sum of the covalent radii. Atoms' moments are Hirshfeld's. Where a molecule has no bound empty level, its LUMO is a state of its box. A d band's centre is taken from 10 eV below the Fermi level to 5 eV above. The dipole is the whole cell's, and is positive where its positive end is on top. Numbers differ from state to state. Positions are those of the reacting atom, its ligands and their bonded neighbours, or of the atoms around a vacancy, with the vacuum along +z.", "each": [{"state": "the starting surface", "formula": "Rh₇₆", "bonded_neighbours_Å": {"Rh76": "Rh63 2.48, Rh64 2.48, Rh68 2.48"}, "bonds_that_tie_it_to_the_surface_Å": {"Rh76": [2.48, 2.48, 2.48]}, "bader_charges_e": {"Rh76": 0.04}, "moments_muB": {"cell": 1.03, "Rh76": 1.15}, "work_function_eV": 4.85, "d_band_centres_from_the_fermi_level_eV": {"Rh76": -1.54}, "cell's_moment_by_method_muB": {"r²SCAN+rVV10": 1.0, "rev-vdW-DF2": 0.0, "RPBE": 0.5}, "dipole_e_Å": 0.24, "positions_Å": "Rh63 8.00 4.62 10.31; Rh64 10.75 4.62 10.31; Rh68 9.38 7.00 10.31; Rh76 9.37 5.41 12.22"}, {"state": "the surface with 2 Cl on its Rh atom", "formula": "Rh₇₆Cl₂", "other_starts_relaxed_by_dft_lie_higher_by_eV": [0.0, 0.02], "bonded_neighbours_Å": {"Rh76": "Cl78 2.30, Cl77 2.31, Rh68 2.47, Rh64 2.70, Rh63 2.71"}, "bonds_that_tie_it_to_the_surface_Å": {"Rh76": [2.47, 2.7, 2.71]}, "ligands'_bonds_to_metal_atoms_Å": ["Cl: Cl77–Rh67 2.43, Cl77–Rh76 2.31", "Cl: Cl78–Rh69 2.42, Cl78–Rh76 2.30"], "rise_from_its_starting_place_Å": 0.15, "bader_charges_e": {"Rh76": 0.29, "Cl77": -0.45, "Cl78": -0.45, "sum over the ligands": -0.89}, "moments_muB": {"cell": -0.06, "Rh76": 0.18, "Cl77": 0.02, "Cl78": 0.02}, "work_function_eV": 5.1, "d_band_centres_from_the_fermi_level_eV": {"Rh76": -1.52}, "dipole_e_Å": 0.03}, {"state": "the surface with 2 Cl and 1 CO on its Rh atom", "formula": "Rh₇₆COCl₂", "other_starts_relaxed_by_dft_lie_higher_by_eV": [0.01, 0.01, 0.36], "bonded_neighbours_Å": {"Rh76": "C77 1.97, Cl80 2.35, Cl79 2.38, Rh68 2.50, Rh63 2.77, Rh64 3.11"}, "bonds_that_tie_it_to_the_surface_Å": {"Rh76": [2.5, 2.77, 3.11]}, "ligands'_bonds_to_metal_atoms_Å": ["CO: C77–Rh63 1.95, C77–Rh76 1.97", "Cl: Cl79–Rh64 2.51, Cl79–Rh69 2.55, Cl79–Rh76 2.38", "Cl: Cl80–Rh67 2.40, Cl80–Rh76 2.35"], "rise_from_its_starting_place_Å": 0.3, "bader_charges_e": {"Rh76": 0.43, "C77": 0.9, "Cl79": -0.46, "Cl80": -0.45, "sum over the ligands": -1.17}, "moments_muB": {"cell": 1.18, "Rh76": 0.24, "C77": 0.0, "Cl79": -0.01, "Cl80": 0.0}, "work_function_eV": 5.25, "d_band_centres_from_the_fermi_level_eV": {"Rh76": -1.71}, "cell's_moment_by_method_muB": {"r²SCAN+rVV10": 1.2, "rev-vdW-DF2": 0.0, "RPBE": 0.0}, "dipole_e_Å": -0.11, "positions_Å": "Rh63 8.01 4.58 10.43; Rh64 10.72 4.62 10.30; Rh67 6.67 6.97 10.34; Rh68 9.38 7.00 10.23; Rh69 12.05 6.96 10.32; Rh76 9.08 6.05 12.52; C77 8.16 4.31 12.34; O78 7.93 3.58 13.23; Cl79 11.43 5.71 12.45; Cl80 7.04 7.20 12.69"}, {"state": "CO", "formula": "CO", "bader_charges_e": {"C1": 1.21}}, {"state": "the surface without its Rh atom", "formula": "Rh₇₅", "work_function_eV": 5.12, "dipole_e_Å": 0.0}, {"state": "RhCl₂(CO)", "formula": "RhCOCl₂", "other_starts_relaxed_by_dft_lie_higher_by_eV": [0.0], "bonded_neighbours_Å": {"Rh1": "C4 1.77, Cl2 2.21, Cl3 2.21"}, "bader_charges_e": {"Rh1": 0.79, "Cl2": -0.42, "Cl3": -0.42, "C4": 1.18}, "moments_muB": {"molecule": 1.0, "Rh1": 0.69, "Cl2": 0.17, "Cl3": 0.17}, "homo_lumo_gap_eV": {"r²SCAN+rVV10": 1.25}, "positions_Å": "Rh1 8.20 7.53 7.86; Cl2 7.53 8.24 9.85; Cl3 9.13 6.43 6.18; C4 7.39 8.77 6.89; O5 6.87 9.57 6.27"}, {"state": "HCl", "formula": "HCl", "bonded_neighbours_Å": {"H1": "Cl2 1.28"}, "bader_charges_e": {"H1": 0.29, "Cl2": -0.29}}, {"state": "H₂", "formula": "H₂", "bonded_neighbours_Å": {"H1": "H2 0.74"}, "bader_charges_e": {"H1": 0.0, "H2": 0.0}}]}, "notes_on_the_results": {"doubts": ["r²SCAN makes this metal's bare face weakly magnetic, where RPBE doesn't, so its energies can include a change of that magnetism.", "The program warned of the electronic state or energy of the surface with 2 Cl on its Rh atom (unconfirmed state).", "The program warned of the electronic state or energy of the surface with 2 Cl and 1 CO on its Rh atom (unconfirmed state)."]}, "run_times": ["r²SCAN+rVV10 relaxation in our DFT code, with the learned potential PET-MAD choosing the steps, 9 runs (76 to 80 atoms): 4,870 to 13,325 s each on 32 vCPUs (AMD EPYC, Intel Xeon).", "r²SCAN+rVV10 single point in our DFT code, with a search for lower electronic states, 9 runs (76 to 80 atoms): 2,506 to 6,475 s each on 32 vCPUs (AMD EPYC, Intel Xeon).", "rev-vdW-DF2 single point in our DFT code, with a search for lower electronic states, 3 runs (76 to 80 atoms): 386 to 928 s each on 32 vCPUs (Intel Xeon).", "RPBE single point in our DFT code, with a search for lower electronic states, 3 runs (76 to 80 atoms): 288 to 619 s each on 32 vCPUs (AMD EPYC, Intel Xeon).", "search for low forms with the learned potential PET-MAD and D3(BJ), 4 runs (75 to 80 atoms): 964 to 1,383 s each on 16 vCPUs (AMD EPYC, Intel Xeon).", "anneals by molecular dynamics, and relaxations with a learned potential, and not DFT, 3 runs (75 to 80 atoms): 72 to 125 s each on one shared H100.", "search for a molecule's low forms with the learned potential OrbMol-v2, 4 runs (2 to 5 atoms): 7 to 20 s each on 8 vCPUs (AMD EPYC, Intel Xeon).", "r²SCAN+rVV10 relaxation of a molecule in our DFT code, with the learned potential OrbMol-v2 choosing the steps, 5 runs (2 to 5 atoms): 10 to 472 s each on 16 vCPUs (AMD EPYC).", "r²SCAN+rVV10 single point of a molecule in our DFT code, with a search for lower electronic states, 3 runs (2 atoms): 36 to 37 s each on 8 vCPUs (AMD EPYC).", "rev-vdW-DF2 single point of a molecule in our DFT code, with a search for lower electronic states, 3 runs (2 atoms): 16 to 21 s each on 8 vCPUs (AMD EPYC).", "RPBE single point of a molecule in our DFT code, with a search for lower electronic states, 3 runs (2 atoms): 8 to 11 s each on 8 vCPUs (AMD EPYC).", "r²SCAN+rVV10 relaxation in our DFT code, with the learned potential PET-MAD choosing the steps (75 atoms): 273 s on 16 vCPUs (AMD EPYC).", "r²SCAN+rVV10 single point in our DFT code, with a search for lower electronic states (75 atoms): 2,600 s on 16 vCPUs (AMD EPYC).", "rev-vdW-DF2 single point in our DFT code, with a search for lower electronic states (75 atoms): 638 s on 16 vCPUs (AMD EPYC).", "RPBE single point in our DFT code, with a search for lower electronic states (75 atoms): 964 s on 16 vCPUs (Intel Xeon).", "r²SCAN+rVV10 single point of a molecule in our DFT code, with a search for lower electronic states, 2 runs (5 atoms): 80 to 85 s each on 16 vCPUs (AMD EPYC).", "rev-vdW-DF2 single point of a molecule in our DFT code, with a search for lower electronic states (5 atoms): 46 s on 16 vCPUs (AMD EPYC).", "RPBE single point of a molecule in our DFT code, with a search for lower electronic states (5 atoms): 29 s on 16 vCPUs (AMD EPYC).", "r²SCAN+rVV10 single point of the bulk crystal in our DFT code, with a search for lower electronic states (1 atoms): 11 s on 16 vCPUs (Intel Xeon).", "rev-vdW-DF2 single point of the bulk crystal in our DFT code, with a search for lower electronic states (1 atoms): 6 s on 16 vCPUs (AMD EPYC).", "RPBE single point of the bulk crystal in our DFT code, with a search for lower electronic states (1 atoms): 6 s on 16 vCPUs (AMD EPYC)."]}